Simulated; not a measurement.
{"formula": "TbScO3", "space_group": "Pnma", "property": "relaxed structure and ground state", "method": {"name": "PBE", "program": "VASP 6.6.1", "in_general": "The crystal is relaxed with density functional theory in VASP, a plane-wave PAW code, using PBE, a GGA functional, with spin. DFT starts from a learned potential's guess (PET-MAD or PET-OMat) where that lies near the starting structure, and from the starting structure too where the guess goes far. A few collinear magnetic orders are tried wherever a moment survives, and the relaxation keeps the starting symmetry unless such an order lowers it. All this is at 0 K, for perfectly ordered crystals, without zero-point energy, spin–orbit coupling, a Hubbard U or long-range dispersion forces. VASP gives the energies, forces and stresses, and our own optimiser moves the atoms and the cell, with the stress corrected for the finite cutoff.", "caveats": ["Holding 4f in the core can leave false steps in formation energy against La and Lu, which keep it in the valence. We haven't measured them in PBE. A frozen 4f shell overstates the lanthanides' contraction. In our r²SCAN tests against measured cells, insulators' volumes were typically 2% too large with Pr or Nd and 1 to 2% too small with Dy to Tm, against 0.5% too large with Y, La or Lu.", "Tb's filled 4f level can really lie above the anions' bands, and narrow the gap greatly. Tb₂O₃'s measured optical gap is 3.8 eV (quoted by Gillen et al., arXiv:1208.0503), while in our test HSE06 gave 5.1 with that shell frozen.", "Our PAW files hold the 4f electrons of Tb in the core, as those of a trivalent ion, so its 4f moments and levels are left out unless a method treats that shell by name."]}, "notes": ["Tb is calculated as trivalent, with its 4f electrons held in the core, so their moment and levels are left out.", "Holding 4f in the core can leave false steps in formation energy against La and Lu, which keep it in the valence. We haven't measured them in PBE. A frozen 4f shell overstates the lanthanides' contraction. In our r²SCAN tests against measured cells, insulators' volumes were typically 2% too large with Pr or Nd and 1 to 2% too small with Dy to Tm, against 0.5% too large with Y, La or Lu. Tb's filled 4f level can really lie above the anions' bands, and narrow the gap greatly. Tb₂O₃'s measured optical gap is 3.8 eV (quoted by Gillen et al., arXiv:1208.0503), while in our test HSE06 gave 5.1 with that shell frozen."], "values": {"volume_Å3_per_atom": 12.56, "density_g_per_cm3": 6.66, "formation_energy_eV_per_atom": -3.531, "band_gap_eV": 4.48, "least_direct_gap_eV": 4.48, "magnetic_order_without_4f_moments": "none"}, "structure": {"cell": {"a": 5.753, "b": 7.988, "c": 5.468}, "sites": [["Tb", "4c", 0.0615, 0.25, 0.48], ["Sc", "4a", 0, 0, 0], ["O", "4c", 0.4453, 0.25, 0.6278], ["O", "8d", 0.195, 0.5671, 0.6928]], "relaxed_in": "PBE", "starting_structure": "a measured one from the Crystallography Open Database", "before_relaxation": {"space_group": "Pnma", "cell": {"a": 5.729, "b": 7.917, "c": 5.465}, "sites": [["Tb", "4c", 0.0595, 0.25, 0.4836], ["Sc", "4a", 0, 0, 0], ["O", "4c", 0.4449, 0.25, 0.6202], ["O", "8d", 0.2007, 0.5564, 0.6918]]}}, "measured": ["Measured at an unlisted temperature: a = 5.729 Å, b = 7.917 Å and c = 5.465 Å (Liferovich and Mitchell, Journal of Solid State Chemistry 177, 2188, 2004; COD 1534045). The relaxed volume is 1.4% larger. In the measured cell, the relaxed fractional coordinates put every atom within 0.10 Å of its measured place."], "notes_on_the_results": {"notes": ["Relaxed TbScO₃: space group Pnma, 20 atoms in the primitive cell, 12.56 Å³ per atom, 6.66 g/cm³", "Neighbours: Tb has 8 O (6 at 2.25 to 2.56 and 2 at 2.89 Å) [1 more O at 3.39 Å]. Sc has 6 O (2 at 2.09, 2 at 2.12 and 2 at 2.14 Å) [ScO₆ octahedron, angles 87 to 93°]. O1 has 2 Sc at 2.14 Å and 2 Tb at 2.25 and 2.35 Å. O2 has 2 Sc at 2.09 and 2.12 Å and 3 Tb (1 at 2.28, 1 at 2.56 and 1 at 2.89 Å). The shortest Tb–Sc distance is 3.22 Å, Tb–Tb 3.82 Å and Sc–Sc 3.97 Å.", "Formation energy: −3.531 eV per atom, from hcp Tb (space group P6_3/mmc), hcp Sc (space group P6_3/mmc) and O₂ molecules.", "Magnetism: no moments survive from a start with parallel spins. Tb's 4f moment is left out, since its 4f electrons are held in the core.", "Band gap (PBE): 4.48 eV, direct, at Γ."]}, "run_times": {"this_calculation": ["VASP, PBE single point, 2 runs (20 atoms): 65 s (24 k-points, spin-polarised, light settings) and 81 s (90 k-points) on 32 vCPUs (AMD EPYC).", "The learned potential PET-OMat, finite-difference Hessian to precondition DFT's relaxation (20 atoms): 10 s on 4 vCPUs (AMD EPYC).", "VASP, PBE relaxation (20 atoms, 24 k-points, 3 steps): 83 s on 32 vCPUs (Intel Xeon).", "VASP, PBE single point with band energies (20 atoms, 36 k-points, bands at 74 k-points): 3.0 min on 32 vCPUs (AMD EPYC).", "Together these used 3.7 vCPU-hours."]}}